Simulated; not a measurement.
{"formula": "CaMn4Ge6", "space_group": "I-42m", "property": "plasma frequency and Fermi velocity", "method": {"name": "r²SCAN", "program": "The DFT code and BoltzTraP2 26.3.1", "known_error": "In our tests on 28 metals, its plasma frequencies missed the measured ones by 13% in the median and were mostly too high, most of all in the magnets Fe and FeSn, at 1.7 and 2.6 times the measured."}, "notes": ["BoltzTraP2 interpolated the bands from 616 irreducible k-points. The sums over the Fermi surface are at 300 K, without spin–orbit coupling, averaged over magnetic domains. The plasma frequency is Drude's, unscreened. All electrons are taken to have one mean free path λ, which isn't calculated. Correlations that make electrons heavier are left out.", "These are the figures of the magnetic order that is given, and can change much with that order.", "The remaining notes are on the crystal's structure and ground state.", "r²SCAN can give a metal moments that are too large, or that the real one lacks, and can choose the wrong order."], "caution": "The crystal's structure or ground state is in some doubt; see the notes after the results.", "structure": {"cell": {"a": 6.547, "c": 8.972}, "sites": [["Ca", "2a", 0, 0, 0], ["Mn", "8i", 0.1588, 0.1588, 0.4145], ["Ge", "4c", 0, 0.5, 0], ["Ge", "8i", 0.198, 0.198, 0.6938]], "relaxed_in": "r²SCAN", "starting_structure": "a calculated one from the Open Quantum Materials Database"}, "values": {"plasma_frequency_eV": 1.19, "rms_fermi_velocity_1e5_m_per_s": 1.76, "resistivity_times_mean_free_path_1e-16_ohm_m2": 67.5, "lowest_plasma_frequency_eV": 1.17, "highest_plasma_frequency_eV": 1.22, "resistivity_times_mean_free_path_along_best_axis_1e-16_ohm_m2": 64.6, "resistivity_times_mean_free_path_along_worst_axis_1e-16_ohm_m2": 69.0}, "ground_state": {"method": "r²SCAN", "program": "dft", "energy_above_hull_meV_per_atom": 211, "magnetic_order": "antiferromagnetic"}, "notes_on_the_results": {"notes": ["The plasma frequency is 1.17 eV in the ab plane and 1.22 along c, with a root mean square of 1.19. On their own k-mesh, these sums have 0.31 states per eV and atom at the Fermi level.", "The resistivity times λ is 69.0 × 10⁻¹⁶ Ω m² in the ab plane and 64.6 along c, with a harmonic mean of 67.5.", "The remaining notes are on the crystal's structure and ground state.", "In its magnetic order, a distortion strains the crystal by up to 0.7% and shifts atoms by up to 0.09 Å, which is averaged out in the structure that is given."]}, "run_times": {"this_property": ["r²SCAN single point with band energies, 8 runs (22 atoms, 256 k-points, spin-polarised): from 79 s (bands at 42 k-points) to 8.3 min (bands at 320 k-points) on 16 vCPUs (Intel Xeon), summing to 42 min.", "BoltzTraP2, band interpolation and Boltzmann transport, 4 runs (22 atoms, 16 bands): from 3 s (42 irreducible k-points) to 6 s (616 irreducible k-points) on 4 vCPUs (Intel Xeon), summing to 16 s.", "Together these used 11 vCPU-hours."]}}